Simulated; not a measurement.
{"formula": "Sc6CSb2", "space_group": "Fm-3m", "property": "a calculation that gave no result", "of": {"calculation": "magnetocrystalline anisotropy", "settings": {"functional": "r2SCAN", "self-consistent": false}}, "method": {"name": "magnetocrystalline anisotropy, for the crystal as relaxed in r²SCAN", "program": "dft"}, "caution": "The crystal's structure or ground state is in some doubt; see the notes after the results.", "structure": {"cell": {"a": 9.017}, "sites": [["Sc", "24e", 0.2496, 0, 0], ["C", "4a", 0, 0, 0], ["Sb", "8c", 0.25, 0.25, 0.25]], "relaxed_in": "r²SCAN", "starting_structure": "a calculated one from the Alexandria database"}, "ground_state": {"method": "r²SCAN", "program": "dft", "energy_above_hull_meV_per_atom": 76, "magnetic_order": "ferromagnetic", "kind_of_order_is_decided_in_this_method": false}, "notes_on_the_results": {"notes": ["No orbital moments are given, since the spins' response to spin–orbit coupling could not be solved. By its cubic symmetry the crystal has no anisotropy of second order.", "The remaining notes are on the crystal's structure and ground state.", "The magnetic order is undecided, since the lowest states are too close to rank with confidence. DFT often gives a metal weak moments that the real one lacks, so this one's may not be real."]}, "run_times": {"this_calculation": ["r²SCAN single point with force-theorem magnetic anisotropy, stopped by an error (9 atoms, 6×6×6 k-mesh, spin-polarised): 21 s on 16 vCPUs (AMD EPYC)."]}}